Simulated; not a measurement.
{"formula": "Na3N", "space_group": "Pm-3m", "property": "Bader charges", "method": {"name": "r²SCAN+rVV10, with Bader's analysis of the density", "program": "our DFT code", "known_error": "In our tests on over 100 crystals, our DFT code's and VASP's mean charges of an element differed by 0.01 e in the median, and by about 0.3 e at most, in perchlorates, where our DFT code's match a calculation with all the electrons."}, "notes": ["A Bader charge is not an oxidation state: in a salt it's usually smaller, and in an alloy it also counts how the atoms share the space.", "Our own script averages the atoms' charges, and gives any maximum of the density on a bond between two like atoms of a non-metal or metalloid to those atoms.", "Electrons between the atoms, as in an electride, count as an atom's unless the density has a maximum there."], "caution": "The crystal's structure or ground state is in some doubt; see the notes after the results.", "values": {"mean_charges_e": {"Na": 0.73, "N": -2.18}, "mean_basin_volumes_Å3": {"Na": 16.3, "N": 54.6}}, "structure": {"cell": {"a": 4.698}, "sites": [["Na", "3c", 0, 0.5, 0.5], ["N", "1b", 0.5, 0.5, 0.5]], "relaxed_in": "r²SCAN+rVV10", "starting_structure": "a measured one from the Crystallography Open Database"}, "ground_state": {"method": "r²SCAN+rVV10", "program": "our DFT code", "energy_above_hull_meV_per_atom": 260, "magnetic_order": "none"}, "notes_on_the_results": {"notes": ["The remaining notes are on the crystal's structure and ground state.", "The ground state's bands, in r²SCAN+rVV10, touch or overlap only slightly, and that functional can close a real gap."]}, "run_times": {"this_property": ["Our DFT code, r²SCAN+rVV10 single point with Bader charges (4 atoms, 2,048 k-points): 8 s on 4 vCPUs (AMD EPYC)."]}}